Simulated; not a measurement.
{"material": "amorphous Si₅₄Ca₂₇La₁₉ oxide", "family": "silicate glasses and oxynitrides", "design": {"base": "Si", "second": "Ca", "second_percent": 27, "third": "La", "third_percent": 19, "fourth": null, "fourth_percent": 0, "nitrogen": 0}, "nominal_atomic_percent": {"Ca": 10.25, "La": 7.21, "O": 62.05, "Si": 20.49}, "method": "One cell of this glass, which learned potentials quenched from the melt and DFT then relaxed. One cell's values scatter about the glass's. Springs kept the hot anions from pairing. So fast a quench leaves more disorder than a real glass has, and the composition may really crystallise or unmix. VASP then calculated the cells in r²SCAN+rVV10 at one k-point, without spin. A cell counts as relaxed if no force is over 0.15 eV/Å. A learned potential proposes how the ions follow a strain or a field, and directions in which it slides are pinned. That can leave one cell's modulus a fifth too high. The moduli are Voigt's averages, an upper bound. Neighbours are counted within 1.32 times the cation's usual distance to its three nearest anions, and their means are over the cations. The mean bond length averages each kind of bond's median. The formation energy is from the elements' crystals and molecules, whose runs had their own cutoff and k-meshes, with no correction. The electrons' responses are plain r²SCAN's. The spectrum is of independent electrons on a finer mesh, with the empty bands raised by HSE06's shift. Tauc's line is fitted where α is 30,000 to 200,000 per cm, and no gap is given where it ends well below the cells' lowest transitions. The index is at 633 nm, from ε∞ in a finite field, with that spectrum's dispersion.", "check_against_measurements": {"summary": "Against measurements on dense films and bulk glasses of oxides and oxynitrides, this method's mean error, and its root-mean-square error in a change, were: density 1% low and 5% (45 cases); Young's modulus 18% low and 21% (29 cases); index 1% high and 3% (34 cases); dielectric constant κ 3% low and 37% (76 cases); Tauc gap 13% low and 23% (31 cases, and 1 with no value). Over amorphous materials of all sorts, they were 1% high and 2% for 50 bond lengths, and 1% high and 13% for 53 coordination numbers. No formation energy or thermal conductivity was compared.", "properties": {"density": {"bar": "met", "least_change_taken_as_resolved": "12%"}, "Young's modulus": {"bar": "missed, with an error in a change of 21% (23% among films), against a bar of 11% and 64% for predicting no change", "least_change_taken_as_resolved": "26%"}, "refractive index": {"bar": "missed, with an error in a change of 4.1% among films, against a bar of 3.5% and 19% for predicting no change", "least_change_taken_as_resolved": "7%"}, "dielectric constant κ": {"bar": "missed, with an error in a change of 37% (45% among films), against a bar of 15% and 90% for predicting no change", "least_change_taken_as_resolved": "45%"}, "Tauc gap": {"bar": "missed, with an error in a change of 23%, against a bar of 9% and 39% for predicting no change", "least_change_taken_as_resolved": "26%"}, "mean bond length": {"bar": "missed, with an error in a change of 2.7% among films, against a bar of 2% and 22% for predicting no change", "least_change_taken_as_resolved": "4%"}, "mean coordination number": {"bar": "missed, with an error in a change of 13% (15% among films), against a bar of 10% and 69% for predicting no change", "least_change_taken_as_resolved": "17%"}}}, "atoms_in_the_cell": {"Ca": 10, "La": 8, "O": 62, "Si": 20}, "density_g_per_cm3": 3.615, "youngs_modulus_gpa": 77.803, "mean_coordination": 5.158, "mean_bond_length_angstrom": 2.106, "formation_energy_ev_per_atom": -3.303, "static_dielectric_constant": 9.464, "refractive_index": 1.702, "tauc_gap_ev": 6.534, "bulk_modulus_gpa": 76.887, "shear_modulus_gpa": 29.22, "electronic_dielectric_constant": 2.852, "hse06_gap_between_levels_at_gamma_ev": 5.809, "failures": [], "structure_from_the_learned_potential": {"cubic_cell_side_angstrom": 11.228, "positions_angstrom": {"Ca": [[7.861, 1.928, 0.822], [1.967, 7.383, 2.651], [1.393, 8.173, 7.537], [0.558, 2.367, 2.005], [4.868, 8.16, 5.231], [7.268, 5.087, 10.002], [5.315, 2.69, 8.443], [6.494, 3.954, 5.27], [1.401, 2.823, 7.374], [0.195, 11.158, 5.015]], "La": [[7.524, 10.637, 3.95], [10.371, 5.352, 5.155], [3.543, 10.646, 10.584], [7.604, 8.597, 0.47], [4.273, 1.676, 3.375], [11.124, 0.538, 9.529], [10.964, 5.679, 10.72], [5.029, 5.546, 2.393]], "O": [[8.04, 1.636, 3.128], [6.185, 7.399, 7.355], [4.338, 7.936, 2.99], [10.857, 1.146, 7.007], [5.214, 9.254, 0.746], [2.302, 3.154, 3.364], [2.938, 5.834, 1.398], [8.761, 0.03, 8.016], [8.623, 7.21, 5.15], [2.67, 7.554, 5.66], [0.772, 7.708, 0.757], [6.831, 9.577, 8.881], [10.763, 4.176, 7.057], [6.187, 3.226, 10.546], [3.323, 9.709, 8.44], [8.777, 2.603, 7.853], [8.713, 10.402, 1.855], [6.498, 4.653, 7.609], [4.297, 1.526, 10.14], [3.856, 3.637, 0.52], [5.731, 1.621, 5.493], [8.645, 1.171, 5.549], [2.859, 9.653, 1.857], [6.318, 6.307, 4.394], [0.093, 7.779, 9.49], [9.306, 6.81, 0.718], [10.598, 1.977, 3.935], [5.155, 10.491, 3.134], [6.205, 0.649, 7.897], [10.293, 0.955, 0.611], [5.462, 1.648, 1.317], [3.232, 5.672, 4.13], [8.693, 3.694, 4.8], [1.495, 10.271, 6.623], [2.007, 0.797, 8.55], [4.652, 5.892, 8.953], [7.39, 8.327, 3.015], [2.066, 0.22, 3.695], [9.326, 4.871, 9.191], [5.972, 10.151, 5.848], [1.838, 4.617, 5.66], [6.907, 6.058, 0.976], [3.327, 3.688, 8.24], [2.134, 0.803, 1.107], [7.551, 7.295, 9.627], [9.523, 9.72, 5.193], [7.541, 0.401, 10.333], [0.71, 5.361, 3.413], [2.354, 6.043, 7.625], [0.231, 10.391, 2.197], [2.369, 5.313, 10.143], [3.833, 0.427, 6.692], [4.508, 5.698, 6.297], [8.563, 5.864, 3.048], [10.867, 7.55, 6.191], [8.644, 8.422, 7.401], [10.165, 9.583, 11.174], [11.078, 2.878, 9.247], [1.103, 4.026, 0.651], [1.289, 9.974, 10.441], [5.304, 3.646, 3.48], [8.848, 4.194, 0.867]], "Si": [[5.518, 5.912, 7.558], [2.02, 4.584, 3.97], [1.829, 10.909, 2.215], [7.659, 6.989, 3.853], [2.561, 4.631, 0.422], [4.51, 9.333, 2.212], [2.644, 10.882, 7.554], [7.343, 8.14, 8.297], [10.151, 10.685, 1.213], [0.355, 8.691, 10.796], [2.891, 5.977, 5.929], [9.487, 8.344, 6.011], [9.042, 2.22, 4.25], [5.449, 0.326, 6.422], [3.164, 5.189, 8.745], [4.944, 2.469, 0.045], [9.262, 1.262, 7.043], [7.334, 11.129, 8.858], [9.954, 3.669, 8.353], [8.431, 5.635, 1.421]]}}, "structure_relaxed_by_dft": {"cubic_cell_side_angstrom": 11.209, "positions_angstrom": {"Ca": [[7.852, 1.934, 0.828], [1.955, 7.374, 2.648], [1.391, 8.158, 7.521], [0.529, 2.374, 1.992], [4.855, 8.16, 5.21], [7.261, 5.079, 9.995], [5.324, 2.693, 8.427], [6.466, 3.936, 5.258], [1.406, 2.825, 7.365], [0.198, 11.148, 5.016]], "La": [[7.513, 10.617, 3.946], [10.342, 5.355, 5.149], [3.565, 10.615, 10.569], [7.594, 8.588, 0.453], [4.256, 1.661, 3.367], [11.121, 0.549, 9.515], [10.942, 5.66, 10.699], [5.015, 5.537, 2.392]], "O": [[8.019, 1.634, 3.119], [6.182, 7.399, 7.321], [4.315, 7.909, 2.984], [10.842, 1.155, 7.001], [5.224, 9.238, 0.751], [2.29, 3.138, 3.342], [2.921, 5.821, 1.402], [8.752, 0.019, 8.012], [8.587, 7.216, 5.161], [2.664, 7.549, 5.641], [0.768, 7.699, 0.757], [6.811, 9.565, 8.88], [10.738, 4.163, 7.035], [6.18, 3.227, 10.541], [3.337, 9.691, 8.426], [8.75, 2.592, 7.85], [8.695, 10.378, 1.846], [6.498, 4.651, 7.599], [4.305, 1.516, 10.103], [3.844, 3.619, 0.52], [5.729, 1.6, 5.458], [8.625, 1.167, 5.541], [2.864, 9.64, 1.836], [6.297, 6.28, 4.386], [0.101, 7.749, 9.463], [9.289, 6.807, 0.714], [10.577, 1.978, 3.931], [5.138, 10.461, 3.155], [6.208, 0.659, 7.879], [10.275, 0.963, 0.61], [5.444, 1.618, 1.313], [3.212, 5.661, 4.119], [8.666, 3.694, 4.799], [1.486, 10.254, 6.62], [2.014, 0.804, 8.536], [4.644, 5.903, 8.933], [7.364, 8.314, 3.013], [2.072, 0.198, 3.701], [9.302, 4.867, 9.176], [5.983, 10.12, 5.852], [1.837, 4.593, 5.65], [6.899, 6.033, 0.985], [3.34, 3.684, 8.217], [2.138, 0.817, 1.111], [7.518, 7.273, 9.605], [9.505, 9.722, 5.184], [7.522, 0.407, 10.33], [0.689, 5.345, 3.408], [2.344, 6.032, 7.601], [0.233, 10.369, 2.181], [2.364, 5.3, 10.122], [3.833, 0.429, 6.675], [4.5, 5.688, 6.28], [8.562, 5.863, 3.056], [10.851, 7.545, 6.177], [8.645, 8.434, 7.411], [10.151, 9.576, 11.13], [11.06, 2.89, 9.24], [1.092, 4.018, 0.648], [1.298, 9.952, 10.407], [5.272, 3.642, 3.483], [8.865, 4.182, 0.885]], "Si": [[5.517, 5.912, 7.536], [2.003, 4.564, 3.959], [1.83, 10.89, 2.21], [7.639, 6.977, 3.858], [2.554, 4.617, 0.421], [4.505, 9.31, 2.213], [2.647, 10.864, 7.543], [7.328, 8.135, 8.28], [10.13, 10.666, 1.201], [0.358, 8.672, 10.765], [2.884, 5.965, 5.906], [9.469, 8.344, 6.007], [9.018, 2.222, 4.245], [5.45, 0.319, 6.409], [3.161, 5.186, 8.723], [4.934, 2.455, 0.045], [9.244, 1.252, 7.037], [7.324, 11.113, 8.851], [9.929, 3.662, 8.337], [8.43, 5.625, 1.431]]}}, "run_times": ["melt and quench on the learned potential PET-MAD-S 1.6 (with VASP's single points, to correct its pressure), 6 runs (100 to 103 atoms): 8,041 to 8,543 s each on 4 vCPUs (AMD EPYC).", "r²SCAN+rVV10 relaxation in VASP, 6 runs (100 to 103 atoms): 540 to 758 s each on 16 vCPUs (AMD EPYC, Intel Xeon).", "r²SCAN response to a field in VASP, 4 runs (100 to 103 atoms): 1,873 to 4,536 s each on 16 vCPUs (AMD EPYC, Intel Xeon).", "r²SCAN+rVV10 force constants in VASP, 4 runs (100 to 103 atoms): 910 to 1,222 s each on 16 vCPUs (AMD EPYC, Intel Xeon).", "r²SCAN+rVV10 elastic constants in VASP, 6 runs (100 to 103 atoms): 1,227 to 2,300 s each on 16 vCPUs (AMD EPYC, Intel Xeon).", "HSE06 levels in VASP, 4 runs (100 to 103 atoms): 261 to 547 s each on 16 vCPUs (AMD EPYC, Intel Xeon).", "r²SCAN optical spectrum in VASP, 4 runs (100 to 103 atoms): 1,043 to 1,372 s each on 16 vCPUs (AMD EPYC)."]}